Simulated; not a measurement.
{"material": "amorphous SiO₂/largely crystalline HfO₂ with an oxide layer of Mo, at 3.6×10¹⁴ cations/cm²", "family": "thinner and thicker dipole layers between amorphous silica and largely crystalline hafnia", "design": {"dopant": "Mo", "codopant": null, "share": 50, "cations": 4}, "added_cations_1e14_per_cm2": {"Mo": 3.63}, "method": "Learned potentials made this structure. NEP89 quenched the two films, and PET-MAD relaxed them, and then, with every mass set to 25 u, melted the middle of the stack at 5000 K, held it at 3200 K for 4.5 ps, cooled it to 1400 K in 9 ps and then to 100 K, and relaxed it. r²SCAN at 500 eV (PAW, Γ point, dipole correction) then relaxed it for up to 12 steps, towards 0.12 eV/Å. Atoms tagged 0 stayed where the potentials put them, and those tagged 2 moved as one body. The undoped stacks' and crystalline oxides' values were calculated beforehand in the DFT code, with the same PAW files. A threshold shift is the vacuum step of a blank, which is the same stack with a layer of HfO₂, less this stack's. The blank's layer has as many cations as this one. What HSE06 adds to the blank is taken from a blank with eight. No cell was tested for whether bonds still join the silica to the hafnia.", "check_against_measurements": "At this dose the method failed its check. With La, Al and Y, mean shifts from the blank were 0.165 V off, where predicting no shift gives 0.166, though the three came out in the measured order. From the stack with no layer, which wasn't the check's zero, they were 0.05 V off. The measured values were interpolated or scaled from other doses, and the other elements and quantities are unchecked at this one. No measured shift was compared for Mo.", "limits": "There is no silicon channel, gate metal or fixed charge, and the layer was put at the interface by hand. The potentials have no explicit long-range electrostatics. PET-MAD's energies favour large dipoles more than r²SCAN's do, so it probably exaggerates differences between layers. The slab's free faces can set its gap. The melt's height is fixed by an assumed volume for each oxide, which the added thickness mostly repeats.", "note": "This is one small glass. Its step scatters from glass to glass by 0.6 to 1.2 V, depending on the layer, so only the mean of many is a prediction. A state's shares are as the DFT code divides it among the atoms, and another division would give other shares.", "zero_of_the_shifts": "The blank only adds HfO₂ to HfO₂, which should shift nothing, yet its vacuum step lies 0.21 ± 0.05 V from that of the stack with no layer, for an unknown cause. So the zero of these shifts is unsure by about that much, and those from the blank were mostly more negative than the measured ones. This layer's mean shift is negative from the blank and positive from the stack with no layer, so the calculation doesn't show which way it moves a threshold.", "r2SCAN": {"vacuum_step_hafnia_less_silica_eV": -2.431, "slab_gap_eV": 2.586, "highest_filled_state_shares": {"O": 0.96, "Si": 0.03, "Hf": 0.01, "Mo": 0.0}, "lowest_empty_state_shares": {"O": 0.36, "Si": 0.0, "Hf": 0.05, "Mo": 0.58}, "threshold_shift_V": 0.115, "largest_force_left_eV_per_angstrom": 0.105, "dopants": {"Mo": {"effective_coordination_number": 3.98, "oxygen_bond_angstrom": 1.799, "share_of_its_oxygens_on_Si": 0.17, "share_of_its_oxygens_on_Hf": 0.5}}, "Si_O_Si_bridges": 46, "oxygens_on_one_Si": 4, "O_O_bonds": 0}, "structure_from_the_learned_potentials": {"cell_angstrom": [10.5, 10.5, 29.0], "elements": "O O Si O Si O O O O O Si Si O O O O O O O Si O O Si O O O O O Si O O O O Si O Si O Si O O Si O O O Si O O O Si O Si Si Si Si Si O O O O O O O O O Si Si Si Si O Si O Si Hf O O O Hf Hf O O O O O O Hf Hf O O O O O O O O O O O O O O O Hf Hf O O Hf Hf O O Hf Hf O O O Hf O O Hf Hf Hf O Hf O O O O O Hf O O Hf Hf O Hf O O O O Hf Hf O O Hf Hf O O O O O O Mo Mo O O O O O Mo O Mo", "tags": "0001001101111000001110110011010100000101011001001011111111001111100000001122122121212221211112212222221121111222212211221121211222112111121211121111111111111111", "positions_angstrom": [[3.497, 2.172, 6.46], [4.709, 10.22, 8.787], [0.591, 2.062, 8.822], [7.425, 2.574, 9.325], [2.102, 1.363, 6.47], [1.678, 7.81, 5.362], [0.569, 1.994, 10.45], [3.87, 3.215, 12.122], [9.574, 1.588, 8.478], [8.252, 0.613, 10.864], [7.112, 4.036, 9.872], [9.78, 5.101, 11.38], [5.949, 4.141, 10.96], [1.025, 2.388, 5.805], [9.637, 4.157, 6.553], [4.038, 8.484, 6.014], [7.383, 0.137, 8.429], [5.687, 0.768, 6.62], [4.965, 7.549, 10.765], [4.507, 4.57, 11.52], [10.478, 6.001, 10.237], [10.448, 8.305, 9.095], [4.618, 1.018, 9.771], [8.472, 4.488, 10.626], [1.365, 6.654, 7.743], [8.922, 6.267, 8.174], [8.434, 7.652, 10.574], [2.348, 7.69, 9.996], [2.509, 8.99, 6.12], [8.914, 8.567, 13.265], [2.26, 10.498, 5.595], [3.284, 1.103, 10.679], [4.19, 7.248, 8.391], [8.236, 1.189, 9.297], [9.948, 6.637, 5.827], [6.011, 10.142, 7.761], [7.526, 5.428, 6.133], [3.773, 6.906, 9.891], [5.747, 3.474, 6.535], [4.5, 8.439, 13.102], [4.978, 2.168, 7.074], [9.261, 6.138, 12.513], [0.321, 4.039, 11.964], [4.911, 2.234, 8.718], [9.001, 5.64, 6.682], [6.828, 7.243, 12.633], [5.216, 6.1, 6.495], [1.629, 1.094, 8.019], [0.436, 2.416, 12.039], [0.963, 3.523, 8.182], [5.253, 7.249, 12.325], [9.503, 7.054, 9.476], [4.996, 9.866, 13.731], [3.309, 1.68, 12.227], [8.36, 7.44, 12.204], [3.656, 5.328, 10.324], [4.728, 5.743, 12.636], [1.782, 1.843, 12.724], [6.573, 4.87, 8.588], [2.074, 9.091, 7.673], [6.476, 10.212, 13.023], [5.754, 1.022, 10.901], [9.115, 4.294, 14.192], [4.053, 0.642, 13.255], [6.985, 0.843, 11.922], [6.244, 4.941, 6.981], [4.938, 7.596, 7.023], [1.471, 7.997, 8.668], [6.199, 8.6, 7.295], [1.042, 6.544, 6.144], [1.518, 5.007, 5.86], [0.704, 3.779, 6.58], [9.916, 9.574, 19.454], [4.642, 10.269, 19.945], [6.412, 6.569, 21.823], [9.912, 4.046, 21.633], [6.538, 9.377, 19.456], [8.162, 5.454, 22.115], [8.158, 9.333, 23.568], [6.017, 7.986, 17.992], [6.412, 4.045, 21.631], [9.661, 0.245, 17.932], [2.912, 6.568, 21.824], [8.064, 10.064, 15.748], [4.661, 5.455, 22.115], [1.16, 0.206, 22.1], [8.165, 6.894, 23.635], [8.306, 8.179, 19.208], [9.911, 1.326, 21.815], [3.313, 7.561, 18.705], [8.706, 2.123, 15.847], [7.219, 2.189, 12.783], [4.849, 2.592, 19.653], [4.659, 9.334, 23.572], [4.662, 6.893, 23.638], [6.206, 2.695, 17.536], [6.409, 9.297, 21.619], [4.66, 4.08, 23.584], [9.912, 6.571, 21.813], [4.659, 1.638, 23.629], [9.912, 9.3, 21.617], [6.412, 8.044, 23.205], [5.406, 4.142, 16.167], [4.764, 5.103, 19.991], [2.912, 9.295, 21.618], [4.587, 1.347, 18.053], [8.113, 1.37, 17.619], [1.17, 0.029, 20.018], [8.104, 0.077, 20.025], [1.16, 5.454, 22.114], [9.912, 8.042, 23.2], [1.162, 4.08, 23.586], [1.161, 1.638, 23.631], [2.61, 2.14, 18.633], [2.912, 8.043, 23.206], [2.911, 1.321, 21.813], [2.269, 6.258, 13.748], [4.354, 8.162, 16.819], [9.912, 2.787, 23.213], [6.411, 2.787, 23.211], [3.88, 2.642, 16.601], [1.572, 6.498, 18.193], [8.16, 4.08, 23.587], [8.055, 5.312, 19.898], [2.91, 4.044, 21.63], [4.594, 6.271, 15.993], [2.271, 7.093, 16.387], [4.66, 0.205, 22.099], [1.157, 6.893, 23.635], [6.411, 1.321, 21.817], [7.899, 6.643, 17.994], [2.75, 9.352, 19.438], [8.161, 1.638, 23.633], [3.19, 3.894, 19.61], [9.897, 5.876, 18.102], [8.334, 2.869, 19.046], [1.239, 5.113, 19.947], [1.16, 9.333, 23.571], [9.836, 4.293, 19.404], [8.161, 0.208, 22.1], [6.417, 0.259, 18.0], [9.733, 1.969, 13.051], [6.449, 3.911, 19.372], [2.911, 2.787, 23.209], [10.487, 8.797, 15.687], [0.359, 3.219, 18.0], [6.712, 3.58, 14.888], [3.532, 9.998, 17.675], [4.937, 9.484, 15.326], [0.884, 8.203, 19.033], [2.792, 5.597, 15.188], [8.896, 8.674, 15.159], [3.941, 4.312, 14.72], [6.532, 5.165, 17.719], [1.352, 1.482, 16.093], [1.534, 4.274, 15.723], [2.803, 4.82, 17.898], [8.36, 2.811, 14.204], [8.202, 7.253, 16.104], [1.819, 2.829, 16.951]]}, "structure_after_r2SCAN": {"cell_angstrom": [10.5, 10.5, 29.0], "elements": "O O Si O Si O O O O O Si Si O O O O O O O Si O O Si O O O O O Si O O O O Si O Si O Si O O Si O O O Si O O O Si O Si Si Si Si Si O O O O O O O O O Si Si Si Si O Si O Si Hf O O O Hf Hf O O O O O O Hf Hf O O O O O O O O O O O O O O O Hf Hf O O Hf Hf O O Hf Hf O O O Hf O O Hf Hf Hf O Hf O O O O O Hf O O Hf Hf O Hf O O O O Hf Hf O O Hf Hf O O O O O O Mo Mo O O O O O Mo O Mo", "tags": "0001001101111000001110110011010100000101011001001011111111001111100000001122122121212221211112212222221121111222212211221121211222112111121211121111111111111111", "positions_angstrom": [[3.497, 2.172, 6.46], [4.709, 10.22, 8.787], [0.591, 2.062, 8.822], [7.447, 2.584, 9.362], [2.102, 1.363, 6.47], [1.678, 7.81, 5.362], [0.596, 2.016, 10.444], [3.904, 3.278, 12.082], [9.574, 1.588, 8.478], [8.287, 0.593, 10.844], [7.147, 4.061, 9.873], [9.815, 5.159, 11.364], [5.995, 4.179, 10.964], [1.025, 2.388, 5.805], [9.637, 4.157, 6.553], [4.038, 8.484, 6.014], [7.383, 0.137, 8.429], [5.687, 0.768, 6.62], [4.996, 7.62, 10.728], [4.558, 4.631, 11.498], [10.5, 6.021, 10.196], [10.448, 8.305, 9.095], [4.622, 1.02, 9.76], [8.5, 4.516, 10.648], [1.365, 6.654, 7.743], [8.922, 6.267, 8.174], [8.398, 7.668, 10.488], [2.354, 7.719, 10.002], [2.509, 8.99, 6.12], [9.006, 8.748, 13.051], [2.26, 10.498, 5.595], [3.296, 1.14, 10.673], [4.19, 7.248, 8.391], [8.236, 1.189, 9.297], [9.948, 6.637, 5.827], [6.011, 10.142, 7.761], [7.526, 5.428, 6.133], [3.783, 6.954, 9.892], [5.747, 3.474, 6.535], [4.535, 8.511, 13.057], [4.978, 2.168, 7.074], [9.328, 6.267, 12.453], [0.37, 4.098, 11.937], [4.911, 2.234, 8.718], [9.001, 5.64, 6.682], [6.886, 7.37, 12.619], [5.216, 6.1, 6.495], [1.629, 1.094, 8.019], [0.49, 2.477, 12.008], [0.963, 3.523, 8.182], [5.316, 7.334, 12.278], [9.506, 7.061, 9.443], [5.058, 9.946, 13.644], [3.344, 1.752, 12.2], [8.401, 7.538, 12.114], [3.686, 5.38, 10.326], [4.824, 5.823, 12.589], [1.828, 1.926, 12.722], [6.573, 4.87, 8.588], [2.074, 9.091, 7.673], [6.539, 10.245, 12.966], [5.772, 1.02, 10.874], [9.193, 4.396, 13.972], [4.114, 0.725, 13.22], [7.022, 0.872, 11.868], [6.244, 4.941, 6.981], [4.938, 7.596, 7.023], [1.471, 7.997, 8.668], [6.199, 8.6, 7.295], [1.042, 6.544, 6.144], [1.518, 5.007, 5.86], [0.704, 3.779, 6.58], [10.063, 9.744, 19.145], [4.777, 10.443, 19.655], [6.56, 6.749, 21.518], [10.06, 4.226, 21.328], [6.671, 9.528, 19.167], [8.31, 5.634, 21.81], [8.306, 9.513, 23.264], [6.139, 8.096, 17.779], [6.56, 4.224, 21.326], [9.824, 0.413, 17.636], [3.059, 6.748, 21.52], [8.183, 10.303, 15.509], [4.809, 5.634, 21.81], [1.308, 0.386, 21.796], [8.313, 7.074, 23.33], [8.451, 8.357, 18.92], [10.059, 1.505, 21.51], [3.419, 7.683, 18.464], [8.805, 2.362, 15.737], [7.259, 2.229, 12.698], [4.984, 2.763, 19.389], [4.807, 9.514, 23.268], [4.81, 7.073, 23.333], [6.307, 2.848, 17.294], [6.557, 9.477, 21.314], [4.808, 4.26, 23.279], [10.06, 6.751, 21.508], [4.807, 1.818, 23.325], [10.06, 9.48, 21.312], [6.56, 8.223, 22.901], [5.486, 4.294, 15.943], [4.901, 5.284, 19.688], [3.059, 9.474, 21.314], [4.707, 1.48, 17.799], [8.236, 1.508, 17.441], [1.307, 0.196, 19.724], [8.239, 0.269, 19.703], [1.308, 5.634, 21.809], [10.06, 8.222, 22.895], [1.31, 4.26, 23.281], [1.309, 1.817, 23.327], [2.75, 2.292, 18.386], [3.059, 8.223, 22.901], [3.058, 1.501, 21.509], [2.301, 6.299, 13.484], [4.465, 8.232, 16.614], [10.059, 2.967, 22.908], [6.559, 2.966, 22.906], [3.958, 2.728, 16.32], [1.676, 6.639, 17.912], [8.308, 4.26, 23.282], [8.194, 5.5, 19.61], [3.058, 4.224, 21.325], [4.687, 6.394, 15.741], [2.355, 7.222, 16.109], [4.808, 0.385, 21.794], [1.304, 7.073, 23.33], [6.559, 1.501, 21.512], [8.037, 6.804, 17.732], [2.866, 9.493, 19.155], [8.309, 1.818, 23.329], [3.333, 4.062, 19.311], [10.041, 6.018, 17.812], [8.452, 3.046, 18.819], [1.389, 5.291, 19.651], [1.308, 9.512, 23.267], [9.976, 4.447, 19.116], [8.309, 0.388, 21.795], [6.528, 0.389, 17.717], [9.772, 2.009, 12.988], [6.58, 4.082, 19.088], [3.059, 2.967, 22.904], [10.628, 9.093, 15.423], [0.498, 3.339, 17.777], [6.781, 3.754, 14.682], [3.638, 10.132, 17.427], [5.075, 9.598, 15.23], [1.003, 8.377, 18.691], [2.844, 5.705, 14.946], [9.033, 8.92, 14.926], [4.002, 4.427, 14.519], [6.674, 5.327, 17.438], [1.458, 1.582, 15.866], [1.583, 4.386, 15.482], [2.944, 4.957, 17.585], [8.425, 2.925, 14.062], [8.376, 7.487, 15.879], [1.937, 2.947, 16.686]]}, "run_times": ["melt and quench of 2 cells with the learned potential PET-MAD, 64 runs (160 atoms): 2,015 to 5,347 s each on 4 vCPUs (AMD EPYC, Intel Xeon).", "r²SCAN relaxation, 128 runs (160 atoms): 120 to 696 s each on 16 vCPUs (AMD EPYC, Intel Xeon).", "HSE06 single point, 4 runs (160 atoms): 704 to 788 s each on 16 vCPUs (AMD EPYC, Intel Xeon)."]}